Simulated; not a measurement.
{"formula": "HgO", "space_group": "Pnma", "property": "Seebeck coefficient against doping and temperature", "of": {"carriers": "holes"}, "method": {"name": "Boltzmann equation at a constant relaxation time, on r²SCAN's bands with spin–orbit coupling and without rVV10", "program": "The DFT code and BoltzTraP2 26.3.1"}, "notes": ["BoltzTraP2 interpolated the bands from 415 k-points that symmetry leaves distinct, and misses further points near the edges by about 1 meV.", "Each mass is that of one parabolic band with as many holes and the same conductivity or Seebeck coefficient.", "The values without an axis are for grains of all orientations side by side.", "While one sign of carrier conducts, the coefficient depends on how the relaxation time changes with energy, and not on its length. The second set of values has scattering in proportion to the density of states, which in doped crystals missed measurements by more, nearly always falling short, and sometimes had the wrong sign.", "Doping only moves the Fermi level in the static crystal's bands, which is crude at 10²¹ per cm³. Phonon drag and polarons are left out, and whether the crystal can be so doped or so heated isn't calculated.", "The remaining notes are on the crystal's structure and ground state.", "The gap in r²SCAN+rVV10 is typically 20 to 30% too narrow, by our tests."], "caution": "Some of these results are doubtful; see the notes after them.", "values": {"net_doping_per_cm3": [1e+18, 1e+19, 1e+20, 1e+21], "seebeck_coefficient_microvolt_per_K": {"300 K": [656, 459, 268, 115], "600 K": [760, 562, 366, 181], "900 K": [805, 612, 415, 222]}, "seebeck_coefficient_with_scattering_by_density_of_states_microvolt_per_K": {"300 K": [584, 387, 198, 72], "600 K": [695, 497, 302, 135], "900 K": [735, 558, 361, 177]}, "seebeck_coefficient_by_axis_microvolt_per_K": {"a": {"300 K": [655, 458, 267, 114], "600 K": [758, 560, 363, 178], "900 K": [792, 604, 406, 212]}, "b": {"300 K": [657, 460, 269, 120], "600 K": [765, 567, 371, 186], "900 K": [815, 618, 420, 228]}, "c": {"300 K": [653, 455, 259, 80], "600 K": [725, 527, 329, 141], "900 K": [766, 593, 396, 213]}}, "conductivity_over_relaxation_time_1e18_per_ohm_m_s": {"300 K": [0.02, 0.2, 2.0, 19], "600 K": [0.019, 0.19, 1.9, 18], "900 K": [0.018, 0.18, 1.8, 17]}, "conductivity_over_relaxation_time_by_axis_1e18_per_ohm_m_s": {"a": {"300 K": [0.02, 0.2, 2.0, 19], "600 K": [0.019, 0.19, 1.8, 18], "900 K": [0.017, 0.17, 1.7, 16]}, "b": {"300 K": [0.036, 0.36, 3.6, 35], "600 K": [0.035, 0.35, 3.5, 34], "900 K": [0.034, 0.34, 3.3, 33]}, "c": {"300 K": [0.0044, 0.044, 0.44, 3.7], "600 K": [0.0034, 0.034, 0.34, 2.8], "900 K": [0.0028, 0.028, 0.28, 2.5]}}, "undoped_seebeck_coefficient_microvolt_per_K": {"900 K": -162}, "undoped_seebeck_coefficient_with_scattering_by_density_of_states_microvolt_per_K": {"900 K": -693}, "undoped_seebeck_coefficient_by_axis_microvolt_per_K": {"a": {"900 K": -449}, "b": {"900 K": 570}, "c": {"900 K": -736}}, "undoped_conductivity_over_relaxation_time_1e18_per_ohm_m_s": {"900 K": 0.0019}, "undoped_conductivity_over_relaxation_time_by_axis_1e18_per_ohm_m_s": {"a": {"900 K": 0.0028}, "b": {"900 K": 0.0019}, "c": {"900 K": 0.00097}}, "undoped_carriers_of_each_sign_per_cm3": {"900 K": 4.2e+16}, "fermi_level_below_the_valence_band_top_eV": {"300 K": [-0.13, -0.07, -0.01, 0.09], "600 K": [-0.32, -0.2, -0.08, 0.06], "900 K": [-0.54, -0.36, -0.18, 0.02]}, "conductivity_mass_in_electron_masses": {"300 K": [1.4, 1.4, 1.4, 1.5], "600 K": [1.5, 1.5, 1.5, 1.5], "900 K": [1.6, 1.6, 1.6, 1.6]}, "seebeck_mass_in_electron_masses": {"300 K": [3.5, 3.5, 3.6, 4.3], "600 K": [4.0, 4.0, 4.0, 4.1], "900 K": [3.9, 3.9, 3.9, 3.9]}, "highest_power_factor_over_relaxation_time_1e10_W_per_m_K2_s": {"300 K": 25, "600 K": 60, "900 K": 85}, "doping_at_that_power_factor_per_cm3": {"300 K": 1e+21, "600 K": 1e+21, "900 K": 1e+21}, "seebeck_coefficient_at_that_power_factor_microvolt_per_K": {"300 K": 115, "600 K": 181, "900 K": 222}, "gap_of_these_bands_eV": 1.49}, "structure": {"cell": {"a": 6.642, "b": 5.484, "c": 3.519}, "sites": [["Hg", "4c", 0.1146, 0.25, 0.249], ["O", "4c", 0.3636, 0.25, 0.5857]], "relaxed_in": "r²SCAN+rVV10", "starting_structure": "a measured one from the Crystallography Open Database"}, "ground_state": {"method": "r²SCAN+rVV10", "program": "dft", "energy_above_hull_meV_per_atom": 0, "magnetic_order": "none"}, "notes_on_the_results": {"notes": ["The bands have a gap of 1.49 eV, against a gap of 1.51 eV without spin–orbit coupling.", "Within 0.3 eV of their top, the valence bands have maxima at a point near k = (0, 0.5, 0.19) (2 valleys), at a point near k = (0, 0.5, 0.19) (2 valleys, 0.07 eV lower) and at the zone-boundary point k = (0, 0.5, 0) (one valley, shared by 2 bands, 0.27 eV lower). Here k is in the reciprocal axes of the conventional cell. Valleys with a barrier of under 15 meV between them count as one.", "At 900 K and light doping, the undoped crystal's own electrons and holes shrink the second set's values, which then hang on the gap.", "The undoped values hang on the gap, and the coefficient above all on the assumption that electrons and holes have the same relaxation time. At 900 K they hold only for a perfect crystal, since a real one's defects can outnumber so few carriers. At 300 and 600 K the gap is too wide for the sums to give them.", "The highest power factor is sought among the dopings of 10¹⁷ to 10²¹ per cm³ that give the coefficient the carriers' own sign, and leave the Fermi level within 0.5 eV of the gap. At 300, 600 and 900 K it is still rising at one of those limits."], "on_the_method": {"known_error": "In our only tests with gaps over 1 eV in r²SCAN, on three oxides and TiCoSb, whose gaps reach 2.2 eV, it fell short of all 14 measured coefficients, typically by a third."}}, "run_times": {"this_property": ["r²SCAN single point, 2 runs (8 atoms): 6 s (80 k-points) and 8 s (280 k-points) on 4 vCPUs (AMD EPYC).", "r²SCAN single point with band energies, 4 runs (8 atoms, 80 k-points): from 6 s (bands at 18 k-points) to 10 s (bands at 115 k-points) on 4 vCPUs (AMD EPYC), summing to 28 s.", "r²SCAN+SOC single point with band energies, 3 runs (8 atoms, 80 k-points): from 9 s (bands at 60 k-points) to 19 s (bands at 194 k-points) on 16 vCPUs (AMD EPYC), summing to 46 s.", "BoltzTraP2, band interpolation and Boltzmann transport (8 atoms, 6 bands, 415 irreducible k-points): 7 s on 4 vCPUs (AMD EPYC).", "BoltzTraP2, band interpolation and search for valleys (8 atoms, 6 bands, 415 irreducible k-points): 4 s on 4 vCPUs (AMD EPYC).", "Together these used 16 vCPU-minutes."]}}